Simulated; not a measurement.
{"formula": "ZnMoTeO6", "space_group": "P2_12_12", "property": "point defect", "of": {"defect": "Mo on Te's site"}, "method": {"name": "r²SCAN+rVV10 supercell at one k-point, searched from several starting structures in PBEsol, relaxed in VASP, given its energies by single points in our DFT code, corrected for its size, and set against HSE06's band edges", "program": "VASP 6.6.1 for the supercells' structures, with our DFT code for their energies, our DFT code for the band edges and the permittivity, and pydefect 0.10.1 for the correction", "known_error": "This sort of defect wasn't checked systematically, but donors' levels deeper than 0.1 eV were 0.4 eV from measured ones on average, and anion vacancies' 0.6 eV; formation energies were 0.5 eV off for Schottky and Frenkel pairs, nearly all in halides, and a like calculation of neutral oxygen vacancies was 0.8 eV off. All those tests but the oxygen vacancies' had VASP's energies for the supercells, and not our DFT code's. The cells weren't relaxed again in our DFT code, which would usually change the energies only slightly. A capture's relaxation and emission peak are more sensitive to that."}, "notes": ["Charges from +2 to −4 were calculated, in a supercell of 72 atoms whose images lie 10.3 Å apart. There, at one mean-value k-point, away from Γ, VASP relaxed 26 defect structures with PBEsol, and then, with r²SCAN+rVV10, the best at each charge that the defect held. A relaxation stops, often at its first step in the second functional, once it is predicted to gain under 4 meV more in the first or 8 meV in the second, and that gain is counted. One that runs out of steps may have up to 50 meV left. The size correction (after Kumagai and Oba) uses a static permittivity of 7 to 23 by axis.", "Each charge's spin was chosen at a k-point that splits degenerate levels, and in PBEsol unless another came close there, so a higher one may be the true one. Only the nearest neighbours are listed, so longer bonds may be left out. In such a compound of Mo, HSE06's gap may be too wide as well as too narrow, and the levels' depths err with it. The edges' error also passes into the formation energies of charged states, and of those with a shallow or localised carrier.", "The remaining notes are on the crystal's structure and ground state.", "In a wide-gap oxide of Ti, V, Nb, Ta, Mo or W, the gap in r²SCAN+rVV10 is typically 0 to 15% below the measured edge of absorption, by our tests."], "caution": "Some of these results are doubtful; see the notes after them.", "values": {"host_band_gap_eV": 4.13, "stable_charges": [2, 1, 0, -1], "further_charges_may_be_stable": true, "transition_levels": [{"charges": "+2/+1", "above_valence_band_eV": 2.1, "below_conduction_band_eV": 2.03}, {"charges": "+1/0", "above_valence_band_eV": 2.61, "below_conduction_band_eV": 1.52}, {"charges": "0/-1", "above_valence_band_eV": 3.18, "below_conduction_band_eV": 0.95}], "formation_energy_with_fermi_level_at_valence_band_top_eV": {"+2": -2.5, "+1": -0.4, "0": 2.2, "-1": 5.38}, "formation_energy_with_fermi_level_in_mid_gap_eV": 1.63, "growth_for_these_energies": {"favours_the_defect": "most", "chemical_potentials_from_elements_at_0_K_eV": {"Mo": -3.38, "Te": 0.0}, "in_equilibrium_with": ["the phases into which the crystal would decompose, in its place", "elemental Te", "solid TeO₂ from the Materials Project", "solid MoTe₂O₇ from the Materials Project"]}, "opposite_growth": {"chemical_potentials_from_elements_at_0_K_eV": {"Mo": -5.29, "Te": -1.16}, "in_equilibrium_with": ["the phases into which the crystal would decompose, in its place", "O₂ gas at 1000 K and 1 bar", "solid TeO₂ from the Materials Project", "solid ZnMoO₄ from the Materials Project", "solid Zn₂Te₃O₈ from the Materials Project"], "adds_to_formation_energy_eV": 0.75}, "unpaired_electrons": {"+2": 0, "+1": 1, "0": 2, "-1": 3}, "capture_of_a_carrier": {"charge_before": 1, "captures": "hole", "zero_phonon_line_eV": 2.1, "relaxation_energy_eV": 0.88, "mean_phonon_energy_meV": 74, "huang_rhys_factor": 12.0, "classical_barrier_to_nonradiative_capture_eV": 0.42, "emission_peak_if_radiative_eV": 1.21, "emission_width_at_300_K_eV": 0.64}}, "structure": {"cell": {"a": 5.019, "b": 5.241, "c": 8.812}, "sites": [["Zn", "2a", 0, 0, 0.0237], ["Mo", "2b", 0, 0.5, 0.6892], ["Te", "2b", 0, 0.5, 0.2478], ["O", "4c", 0.1523, 0.2845, 0.5721], ["O", "4c", 0.2238, 0.6745, 0.1072], ["O", "4c", 0.2367, 0.1772, 0.2068]], "relaxed_in": "r²SCAN+rVV10", "starting_structure": "a measured one from the Crystallography Open Database"}, "ground_state": {"method": "r²SCAN+rVV10", "program": "our DFT code", "energy_above_hull_meV_per_atom": 13, "magnetic_order": "none"}, "notes_on_the_results": {"notes": ["Aligned by the mean electrostatic potential, HSE06's valence-band top lies 0.55 eV below r²SCAN+rVV10's, and its conduction-band bottom 0.33 eV above r²SCAN+rVV10's, whose gap is 3.25 eV with the supercell's settings. These values leave out spin–orbit coupling, which narrows the ground state's gap by 0.03 eV. Unless it is said below, a deep level stays put while those edges move, so its depth changes by that edge's shift.", "The formation energies and levels are from single points in our DFT code with r²SCAN+rVV10, at the same k-point, on the structures that VASP relaxed: the perfect cell's and the defect's at charges of +2, +1, 0, −1 and −2. The elements' energies are our DFT code's too, as the chemical potentials are. The structures, the spins, the orbitals that decide which states count and the relaxation that follows a capture are VASP's. So are r²SCAN's own gap and band edges above, and the energy by which the perfect crystal traps a carrier, which therefore compares only roughly with the energies here. Any other structure's energy is VASP's, plus the two codes' difference at the nearest of those charges.", "At a charge of +2, it has 4 O at 1.76 to 1.88 Å, where Te had 4 O at 1.91 to 2.10 Å, and lies 0.3 Å off the site. At a charge of +1, with one unpaired electron and 82% of the atoms' spin on one Mo, it has 4 O at 1.79 to 1.99 Å, where Te had 4 O at 1.91 to 2.10 Å. At a charge of 0, with two unpaired electrons and 85% of the atoms' spin on one Mo, it has 6 O at 1.90 to 2.23 Å, where Te had 4 O at 1.91 to 2.10 Å. At a charge of −1, with three unpaired electrons and 84% of the atoms' spin on one Mo, it has 6 O at 2.04 to 2.27 Å, where Te had 4 O at 1.91 to 2.10 Å.", "These energies put the crystal 13 meV per atom above its competing phases of other formulas, which is within the functional's error, so it is taken as level with them, which narrows the chemical potentials' range or fixes them.", "At a charge of +1 the defect can capture a hole from the valence-band top, which frees 2.10 eV. The atoms then move, by 2.8 amu^½ Å in mass-weighted distance, and give 0.88 eV to phonons, so the emission peaks at 1.21 eV. Of that relaxation, 0.34 eV is the correction for the cell's size, mostly for the ions' polarisation beyond it. The motion and its forces are only those within the cell. By the forces that set off that motion, the phonons' mean energy is 74 meV, and so the Huang–Rhys factor is 12. That makes the band 0.60 eV wide at half its height in the cold, and 0.64 eV at 300 K. The two states' parabolas cross 0.42 eV up, which is the classical barrier to capture without light. Any error in HSE06's gap passes into these energies. Stiff modes rule the phonons' mean energy, so the Huang–Rhys factor is a lower bound. This isn't the light of a transition within Mo's own d or f shells, which wasn't calculated. The hole is taken from its band's edge, though by this method it first traps itself in this crystal, by 0.52 eV, which would lower the zero-phonon line by as much. In our tests in GaN, this method's emission peaks were 0.15 to 0.9 eV too low.", "Where Mo has a partly filled d or f shell, its levels are less sure, since r²SCAN misplaces such a shell. At a charge of −2 a state with four unpaired electrons lay lowest in PBEsol, but had some of its charge in a band. So the one that was kept, with no unpaired electrons, may be an excited state, and that charge more stable than it seems.", "With the Fermi level at the valence-band top, the formation energy is 10.65 eV at a charge of −2. By these runs that charge is never stable, and in a larger cell the defect may not keep it.", "O₂ is taken as no richer than at 1000 K and 1 bar, and all else is at 0 K. With the Fermi level less than 1.25 eV above the valence-band top its energy is below zero, so it would form until it had pushed the Fermi level back."]}, "run_times": {"this_property": ["Our DFT code, r²SCAN single point, 2 runs (18 atoms): 11 s (48 k-points) and 30 s (150 k-points) on 4 vCPUs (Intel Xeon 6975P-C).", "Our DFT code, r²SCAN single point with band energies (18 atoms, 48 k-points, bands at 71 k-points): 10 s on 16 vCPUs (AMD EPYC).", "Our DFT code, r²SCAN single point with band energies, 3 runs (18 atoms): from 12 s (48 k-points, bands at 17 k-points) to 40 s (48 k-points, bands at 46 k-points) on 4 vCPUs (Intel Xeon), summing to 71 s.", "Our DFT code, HSE06 single point with band energies (18 atoms, 24 k-points, bands at 7 k-points): 1.7 min on 16 vCPUs (AMD EPYC).", "Our DFT code, r²SCAN DFPT Γ-point phonons, permittivity and Born charges with their ground state (18 atoms, 48 k-points, further k-points of its own for the field's response): 4.5 min on 4 vCPUs (Intel Xeon Platinum 8488C).", "pydefect, finite-size charge corrections, 29 runs: 2 to 3 s each on 4 vCPUs, summing to 63 s.", "Our DFT code, r²SCAN+rVV10 single point, 6 runs (72 atoms, 1 k-point): from 30 s (charged cell) to 5.3 min on 4 vCPUs (Intel Xeon), summing to 10 min.", "Our DFT code, r²SCAN+rVV10 single point with band energies (18 atoms, 72 k-points, bands at 4 k-points): 4.1 min on 4 vCPUs (Intel Xeon).", "Its runs, timed or not, include those on the perfect crystal, and any on an element, but not those behind its hull of competing phases."]}}